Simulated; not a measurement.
{"formula": "K3Cu2HgF9", "space_group": "C2", "property": "magnetic ordering temperature, exchange couplings and magnons", "method": {"name": "r²SCAN+U (U = 3 eV on Cu) fit to collinear orders' energies, with a classical Monte Carlo", "program": "The DFT code and UppASD 6.0.2", "known_error": "Our tests had too few crystals with such spins to give its error."}, "notes": ["The couplings are from the energies of collinear orders, with the relaxed crystal held. 14 runs were made, in cells of up to 60 atoms. The k-meshes have 12 to 24 points.", "The Curie–Weiss temperature is much rougher than an ordering temperature, and can have the wrong sign where couplings compete.", "With the same couplings, quantum spins S would have mean-field and Curie–Weiss temperatures (S + 1)/S times as large as these classical ones.", "With a U the couplings and magnons may still be too strong. Classical spins order too low, which can hide that in the temperature.", "The values leave out spin–orbit coupling.", "The remaining notes are on the crystal's structure and ground state.", "In our tests on five chlorides and bromides, the gap in r²SCAN with a U was up to 1.5 eV too narrow. We have tested no fluoride, whose gap may be several eV too narrow.", "r²SCAN+U can choose the wrong magnetic order, or give one to a crystal that really has none.", "With a U, an order of the d orbitals can distort a crystal far more than it really does."], "structure": {"cell": {"a": 10.001, "b": 6.03, "c": 7.298, "beta": 90.76}, "sites": [["K", "2a", 0, 0, 0], ["K", "4c", 0.1638, 0.5114, 0.667], ["Cu", "4c", 0.1638, 0.5042, 0.1509], ["Hg", "2b", 0, 0.0205, 0.5], ["F", "2a", 0, 0.4522, 0], ["F", "4c", 0.0685, 0.7656, 0.3033], ["F", "4c", 0.0998, 0.2978, 0.3293], ["F", "4c", 0.1789, 0.0571, 0.6938], ["F", "4c", 0.2307, 0.7083, 0.9784]], "relaxed_in": "r²SCAN+U (U = 3 eV on Cu)", "starting_structure": "a calculated one from the Alexandria database"}, "values": {"neel_temperature_K": null}, "ground_state": {"method": "r²SCAN+U", "program": "dft", "energy_above_hull_meV_per_atom": 25, "magnetic_order": "antiferromagnetic"}, "notes_on_the_results": {"notes": ["Without a U, this fit gave KCuF₃ five times its measured temperature, so with spins on Cu none of the figures below is given as a value.", "They are fitted to E = −Σ J e·e over pairs of unit vectors, so a positive J favours parallel spins. There are 7 couplings, out to 6.1 Å, which take in those of longer bonds. The fit misses the energies by 0.05 meV per spin, where those energies span 12 meV per spin. The spins are Cu 1.0 μB, by the orders' net moments.", "The chief couplings in meV, each with the first atom's number of such neighbours and how their spins lie: Cu–Cu −8.8 (1 at 3.92 Å, opposed), +1.3 (2 at 4.12 Å, parallel), −1.4 (2 at 5.84 Å, opposed), +0.05 (2 at 5.84 Å, opposed), +0.09 (2 at 6.03 Å, parallel), −0.5 (1 at 6.09 Å, opposed), −0.12 (2 at 6.15 Å, parallel).", "All of one atom's couplings add up to: Cu +14.6 meV. In such a sum each counts as positive where it favours this order. In the model, parallel spins lie 12 meV per spin above this order, with the structure held.", "In the model this order is stable against every small turn, so no spiral, canting or other order lies lower.", "In a classical Monte Carlo (UppASD) it orders at 24 K, against 56 K in mean field. The Curie–Weiss temperature is −36 K for these classical spins.", "Magnons, by UppASD's linear spin-wave theory without anisotropy: their band is 33 meV wide, and long waves travel at 11 km/s in the fastest direction and 3.8 in the slowest.", "The remaining notes are on the crystal's structure and ground state.", "The crystal's relaxation began in space group P-3m1 with 15 atoms in the primitive cell, and didn't keep that symmetry."]}, "run_times": {"this_property": ["r²SCAN+U single point, 14 runs (spin-polarised): from 15 s (30 atoms, 24 k-points) to 2.0 min (60 atoms, 12 k-points) on 16 vCPUs (Intel Xeon), summing to 10 min.", "UppASD, classical Heisenberg Monte Carlo temperature scan with the model's ground state and spin waves (4 spins and 24 couplings per cell, supercells of some thousands of spins): 35 s on 16 vCPUs (AMD EPYC).", "Together these used 2.9 vCPU-hours."]}}